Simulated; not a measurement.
{"formula": "NaLi2CeCl6", "space_group": "R3", "property": "magnetic ground state among collinear orders", "method": {"name": "r²SCAN+U (U = 1 eV on Ce)", "program": "dft", "known_error": "On oxides and halides of Ce and uranium we have tested it on only two measured magnets, which are too few to give its error."}, "notes": ["The moments are spins alone, and a site's is that within a sphere whose radius is about 0.4 of its atom's shortest bond.", "The electrons with a U may settle in several states, and this is the lowest that a search found in this cell. The moment on Ce is the spin alone, without the orbital moment, which opposes the spin and is usually larger.", "In our tests on UO₂, CeO₂ and CeF₃, the gap in r²SCAN+U was about 1 to 3 eV too narrow (against the measured gaps in Chen and Kaltsoyannis, J. Phys. Chem. C 126, 11426, 2022; Lukens et al., Chemical Science, 2023; and Itoh et al., Journal of Luminescence, 2009)."], "caution": "Some of these results are doubtful; see the notes after them.", "structure": {"cell": {"a": 6.748, "c": 18.172}, "sites": [["Na", "3a", 0, 0, 0], ["Li", "3a", 0, 0, 0.2052], ["Li", "3a", 0, 0, 0.7055], ["Ce", "3a", 0, 0, 0.5039], ["Cl", "9b", 0.0427, 0.342, 0.7736], ["Cl", "9b", 0.0478, 0.7053, 0.2732]], "relaxed_in": "r²SCAN+U (U = 1 eV on Ce)", "starting_structure": "a calculated one from the Alexandria database"}, "values": {"magnetic_order": "ferromagnetic", "kind_of_order_is_decided_in_this_method": false, "net_moment_μB_per_formula_unit": 1.0, "magnetisation_T": 0.049, "site_moments_μB": {"Ce": 0.99}}, "ground_state": {"method": "r²SCAN+U", "program": "dft", "energy_above_hull_meV_per_atom": 40}, "notes_on_the_results": {"notes": ["The lowest orders that were compared lie within 1 meV per magnetic atom of each other, so in this method the crystal would order only below about 10 K, if at all, unless other pairs of spins couple more strongly.", "The magnetic order is undecided, since the lowest states are too close to rank with confidence. One of them has opposed spins and no net moment, and the values are for another.", "This is the lowest state found from five collinear starts. With the full k-points, and relaxed only where that promised a gain, the best other state, in which the share of Ce–Ce pairs that are opposed is 2/3 at 6.75 Å and 2/3 at 7.20 Å, lies within 0.1 meV per Ce of it."]}}